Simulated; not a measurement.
{"formula": "Ni3FeTe4", "space_group": "P-43m", "property": "Bader charges", "method": {"name": "r²SCAN, with Bader's analysis of the density", "program": "our DFT code", "known_error": "In our tests on over 100 crystals, our DFT code's and VASP's mean charges of an element differed by 0.01 e in the median, and by about 0.3 e at most, in perchlorates, where our DFT code's match a calculation with all the electrons."}, "notes": ["A Bader charge is not an oxidation state: in a salt it's usually smaller, and in an alloy it also counts how the atoms share the space.", "Our own script averages the atoms' charges, and gives any maximum of the density on a bond between two like atoms of a non-metal or metalloid to those atoms.", "Electrons between the atoms, as in an electride, count as an atom's unless the density has a maximum there.", "The values leave out spin–orbit coupling.", "The remaining notes are on the crystal's structure and ground state.", "r²SCAN can give a metal moments that are too large, or that the real one lacks, and can choose the wrong order."], "caution": "The crystal's structure or ground state is in some doubt; see the notes after the results.", "values": {"mean_charges_e": {"Ni": 0.06, "Fe": 0.59, "Te": -0.19}, "mean_basin_volumes_Å3": {"Ni": 14.9, "Fe": 12.6, "Te": 31.0}}, "structure": {"cell": {"a": 5.661}, "sites": [["Ni", "3c", 0, 0.5, 0.5], ["Fe", "1b", 0.5, 0.5, 0.5], ["Te", "4e", 0.2399, 0.2399, 0.2399]], "relaxed_in": "r²SCAN", "starting_structure": "a calculated one from the Alexandria database"}, "ground_state": {"method": "r²SCAN", "program": "our DFT code", "energy_above_hull_meV_per_atom": 66, "magnetic_order": "antiferromagnetic"}, "notes_on_the_results": {"notes": ["The remaining notes are on the crystal's structure and ground state.", "In its magnetic order, a distortion strains the crystal by up to 1.7%, which is averaged out in the structure that is given."]}, "run_times": {"this_property": ["Our DFT code, r²SCAN single point with Bader charges (16 atoms, 250 k-points, spin-polarised): 58 s on 16 vCPUs (AMD EPYC)."]}}